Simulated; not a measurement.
{"formula": "PtAuZn2", "space_group": "Cmmm", "property": "optical response and colour of a metal", "method": {"name": "r²SCAN", "program": "dft", "known_error": "In our tests on 21 metals, its reflectance near 633 nm missed the measured one by 4 percentage points in the median, but by 19 to 28 in copper, TiN and AuAl₂, and in an earlier test by 38 in VN."}, "notes": ["The spectrum is that of independent particles, without local fields or spin–orbit coupling. The free electrons' damping isn't calculated, but taken as 0.1 eV. The transitions between bands are smeared by 0.1 eV, and their lifetimes, which would smooth peaks and dips, are left out.", "A reflectance is a flat surface's at normal incidence, and the colour is that of its mirror reflection in daylight. They and ε are means over polarisations. The film is free-standing and has that mean ε, and the sunlight is AM1.5G. The sphere is far smaller than the wavelength, and a value for a range is a mean over photon energy.", "r²SCAN puts the filled d bands of Au too high, so any transitions from them begin too low, in a true metal by some tenths of an eV.", "The lowest plasmon is taken as the first energy at which ε₁ rises through zero with an ε₂ under 2, or under 5 if that zero is sharp. The strongest peak of energy loss can lie far higher. Over 8 eV ε₁ often grazes zero, so the plasmon can be many eV wide, and another zero could have counted. Its energy hasn't been tested against measurement."], "caution": "The crystal's structure or ground state is in some doubt; see the notes after the results.", "structure": {"cell": {"a": 5.618, "b": 7.303, "c": 2.893}, "sites": [["Pt", "2a", 0, 0, 0], ["Au", "2b", 0.5, 0, 0], ["Zn", "4f", 0.25, 0.25, 0.5]], "relaxed_in": "r²SCAN", "starting_structure": "a calculated one from the Alexandria database"}, "values": {"unscreened_plasma_energy_of_free_electrons_eV": 7.2, "least_unscreened_plasma_energy_over_polarisations_eV": 5.97, "polarisation_of_plasmon_and_onset": "along b", "lowest_plasmon_eV": 15.18, "interband_onset_eV": null, "reflectance_percent": {"450 nm": 45, "550 nm": 59, "633 nm": 66, "650 nm": 67}, "permittivity_at_633_nm": {"ε1": -9.5, "ε2": 11}, "interband_ε2": {"0.5 eV": 33, "0.75 eV": 44, "1 eV": 43, "1.25 eV": 23, "1.5 eV": 14, "2 eV": 9.9, "3 eV": 11, "5 eV": 7.0}, "plasmonic_quality_−ε1/ε2_at_633_nm": 0.89, "colour_CIELAB": {"L*": 82, "a*": 1, "b*": 13, "C*": 14}, "sunlight_absorbed_by_an_opaque_piece_percent": 30, "daylight_through_a_10_nm_film_percent": 37, "width_of_hyperbolic_range_eV": 0.0, "absorption_of_a_small_sphere_in_water_um2_per_um3": {"400 to 700 nm": 22, "700 to 1350 nm": 3.5}, "mean_interband_ε2_from_800_to_2500_nm": 33}, "ground_state": {"method": "r²SCAN", "program": "dft", "energy_above_hull_meV_per_atom": 24, "magnetic_order": "none"}, "notes_on_the_results": {"notes": ["The free electrons' plasma energy is 7.20 eV (6.5 along a, 8.8 along b and 6.0 along c). The plasmon is given for light polarised along b, where the crystal conducts best. That polarisation's ε₁ first rises through zero at 8.17 eV, but with an ε₂ of 3.5 that is too damped to count as a plasmon. With such a loss a zero counts only if its width is under a fifth of its energy, and this one's width is 7.19 eV. The lowest zero that is sharp, or has little loss, is the plasmon at 15.18 eV.", "Up to 8 eV, the mean ε₂ of the transitions between bands has a local peak of 46 at 0.8 eV. For light polarised along b, the ε₂ of the transitions between bands is already over 1 at 0.3 eV, the lowest energy that is looked at, so no onset is given. A clear window, in which it stays under 1 just above the plasmon, is looked for only where the plasmon lies under 5 eV.", "At 633 nm, by axis, ε is −7.2 + 12i along a, −18 + 6.6i along b and −3.5 + 13i along c. Depending on the polarisation, it reflects 61% along a, 86% along b and 53% along c, a contrast of 33 points.", "Between 0.5 and 5 eV, a small sphere of it in water absorbs with its most prominent peak at 2.56 eV, where its cross-section for each volume is 30 μm² per μm³ and ε is −4.5 + 7.2i for the polarisation that absorbs most. By 5 eV that cross-section has risen further, to 69. The sphere's plasmon needs ε₁ near −3.5 and a small ε₂.", "From 2.64 eV to 3.95 eV, ε₁ is negative for one polarisation and positive for another. But to count as hyperbolic it has to be larger in size than ε₂ in both, and no such range is 0.05 eV wide. Within that stretch it comes nearest at 3.28 eV, where ε is 3.4 + 11i along a, −3.8 + 9.6i along b and −4.0 + 13i along c.", "The remaining notes are on the crystal's structure and ground state.", "Another structure of this formula, one from Alexandria in space group P4/mmm, lies 9 meV per atom below the crystal."]}, "run_times": {"this_property": ["r²SCAN single point with independent-particle optics (4 atoms, 1,024 k-points, 56 bands, k·p interpolation between the k-points): 59 s on 4 vCPUs (Intel Xeon)."]}}